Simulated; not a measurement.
{"formula": "LaAlO3", "space_group": "Cmcm", "property": "point defect", "of": {"defect": "Al on La's site", "site": ["La", "8e", 0.3292, 0, 0]}, "method": {"name": "DD-RSH-CAM supercell at one k-point, with the atoms held where r²SCAN left them after a search in PBEsol, and corrected for its size", "program": "VASP 6.6.1, with our DFT code for the band gap and the permittivities, and pydefect 0.10.1 for the correction"}, "notes": ["An electron that might trap itself beside it wasn't sought.", "The remaining notes are on the crystal's structure and ground state.", "The gap in r²SCAN is typically 20 to 30% too narrow, by our tests."], "caution": "Some of these results are doubtful; see the notes after them.", "values": {"stable_charges": null, "transition_levels": null}, "structure": {"cell": {"a": 12.304, "b": 7.095, "c": 10.177}, "sites": [["La", "4a", 0, 0, 0], ["La", "8e", 0.3292, 0, 0], ["Al", "4c", 0, 0.406, 0.25], ["Al", "8g", 0.1289, 0.7944, 0.25], ["O", "4c", 0, 0.9042, 0.25], ["O", "8f", 0, 0.3118, 0.0911], ["O", "8g", 0.1191, 0.5458, 0.25], ["O", "16h", 0.1773, 0.1565, 0.5936]], "relaxed_in": "r²SCAN", "starting_structure": "a calculated one from the Alexandria database"}, "ground_state": {"method": "r²SCAN", "program": "our DFT code", "energy_above_hull_meV_per_atom": 50, "magnetic_order": "none"}, "notes_on_the_results": {"notes": ["Charges from +4 to −2 were calculated, in a supercell of 90 atoms whose images lie 10.2 Å apart. There, at one mean-value k-point, away from Γ, VASP relaxed 27 defect structures with PBEsol, and then, with r²SCAN, the best at each charge that the defect held. A relaxation stops, often at its first step in the second functional, once it is predicted to gain under 4 meV more in the first or 8 meV in the second, and that gain is counted. One that runs out of steps may have up to 50 meV left. The size correction (after Kumagai and Oba) uses a static permittivity of 10.8 to 15.0 by axis. Of two sites it is on the one that is lowest at a charge of 0, by 0.10 eV in PBEsol. Its other charges were started only there, and on another site its levels may differ.", "VASP then ran DD-RSH-CAM on seven of the defect's structures and on the perfect cell, with the atoms held. Those are the states that were stable in r²SCAN or might become so, and the hybrid hasn't tested any other charge. The valence-band top is the perfect cell's highest level, moved by r²SCAN's step from its k-point to the true top, and the gap of 7.8 eV is DD-RSH-CAM's by our DFT code. DD-RSH-CAM's share of exact exchange falls from 100% at short range to 30% at long range, which is the inverse of the crystal's electronic permittivity, and is half way between at 0.4 Å.", "Its levels in DD-RSH-CAM aren't settled, since not every run finished soundly.", "Counting from the valence-band top, the study from r²SCAN's energies, in HSE06's gap of 6.1 eV, has (+1/0) at 1.30 eV; (0/−1) at 5.09 eV; (−1/−2) at 5.98 eV. That puts (+1/0) 4.78 eV, (0/−1) 1.00 eV and (−1/−2) 0.10 eV below HSE06's conduction-band bottom. That study's energy at a charge of +1 isn't plain r²SCAN's, whose self-interaction tends to spread a carrier. The trapped hole's energy is taken from its orbital, as calculated in the same structure without that carrier.", "These further numbers aren't settled. By DD-RSH-CAM's own states, at +3, +2, +1, 0, −1 and −2, the metastable (+1/0) lies 1.17 eV above the valence-band top, (+3/+2) lies 1.43 eV above the valence-band top, (+2/0) lies 1.59 eV above the valence-band top, (0/−1) lies 1.50 eV below the conduction-band bottom and (−1/−2) lies 0.64 eV below the conduction-band bottom.", "The remaining notes are on the crystal's structure and ground state.", "The crystal lies 50 meV per atom above another structure of this formula, a measured one (COD 1521190) in space group R-3c."], "on_the_method": {"known_error": "This sort of defect wasn't checked systematically, but donors' levels deeper than 0.1 eV were 0.4 eV from measured ones on average, and anion vacancies' 0.2 eV."}}, "run_times": {"this_property": ["Our DFT code, r²SCAN DFPT permittivity and Born charges with their ground state (30 atoms, 24 k-points, further k-points of its own for the field's response): 21 s on 16 vCPUs (AMD EPYC).", "Our DFT code, RPA@r²SCAN dielectric matrix at one q-point with its ground state (30 atoms, 3 k-points, 1,853 empty bands, 150 eV screening cutoff): 52 s on 16 vCPUs (AMD EPYC).", "Our DFT code, DD-RSH-CAM single point (30 atoms, 18 k-points): 87 s on 16 vCPUs (AMD EPYC).", "Our DFT code, DD-RSH-CAM's screened stand-in single point with band energies (30 atoms, 18 k-points, bands at 1 k-point): 93 s on 16 vCPUs (AMD EPYC).", "Our DFT code, r²SCAN single point (30 atoms, 24 k-points): 14 s on 4 vCPUs (AMD EPYC).", "Our DFT code, HSE06 single point with band energies (30 atoms, 18 k-points, bands at 1 k-point): 3.4 min on 16 vCPUs (AMD EPYC).", "Our DFT code, r²SCAN single point with band energies (30 atoms, 48 k-points, bands at 4 k-points): 19 s on 4 vCPUs (AMD EPYC).", "Our DFT code, r²SCAN DFPT Γ-point phonons, permittivity and Born charges with their ground state (30 atoms, 24 k-points, further k-points of its own for the field's response): 66 s on 16 vCPUs (AMD EPYC).", "pydefect, finite-size charge corrections, 42 runs: 2 to 10 s each on 4 vCPUs, summing to 2.3 min.", "Its runs, timed or not, include those on the perfect crystal, and the semilocal search for the defect's structures."]}}